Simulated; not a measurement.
{"formula": "Hf4InSnC2", "space_group": "P-6m2", "property": "plasma frequency and Fermi velocity", "method": {"name": "r²SCAN", "program": "The DFT code and BoltzTraP2 26.3.1", "known_error": "In our tests on 28 metals, its plasma frequencies missed the measured ones by 13% in the median and were mostly too high, most of all in the magnets Fe and FeSn, at 1.7 and 2.6 times the measured."}, "notes": ["BoltzTraP2 interpolated the bands from 735 irreducible k-points. The sums over the Fermi surface are at 300 K, without spin–orbit coupling. The plasma frequency is Drude's, unscreened. All electrons are taken to have one mean free path λ, which isn't calculated. Correlations that make electrons heavier are left out."], "structure": {"cell": {"a": 3.325, "c": 14.58}, "sites": [["Hf", "2g", 0, 0, 0.3359], ["Hf", "2h", "1/3", "2/3", 0.1689], ["In", "1a", 0, 0, 0], ["Sn", "1d", "1/3", "2/3", 0.5], ["C", "2i", "2/3", "1/3", 0.252]], "relaxed_in": "r²SCAN", "starting_structure": "a calculated one from the Open Quantum Materials Database"}, "values": {"plasma_frequency_eV": 4.2, "rms_fermi_velocity_1e5_m_per_s": 6.21, "resistivity_times_mean_free_path_1e-16_ohm_m2": 18.0, "lowest_plasma_frequency_eV": 2.88, "highest_plasma_frequency_eV": 4.72, "resistivity_times_mean_free_path_along_best_axis_1e-16_ohm_m2": 14.7, "resistivity_times_mean_free_path_along_worst_axis_1e-16_ohm_m2": 33.3}, "ground_state": {"method": "r²SCAN", "program": "dft", "energy_above_hull_meV_per_atom": 0, "magnetic_order": "none"}, "notes_on_the_results": {"notes": ["The plasma frequency is 4.72 eV in the ab plane and 2.88 along c, with a root mean square of 4.20. On their own k-mesh, these sums have 0.31 states per eV and atom at the Fermi level.", "The resistivity times λ is 14.7 × 10⁻¹⁶ Ω m² in the ab plane and 33.3 along c, with a harmonic mean of 18.0."]}, "run_times": {"this_property": ["r²SCAN single point with band energies, 2 runs (8 atoms, 432 k-points): 27 s (bands at 72 k-points) and 28 s (bands at 132 k-points) on 4 vCPUs (AMD EPYC).", "r²SCAN single point with band energies, 5 runs (8 atoms, 432 k-points): from 20 s to 25 s (both of those: bands at 320 k-points) on 16 vCPUs (AMD EPYC), summing to 1.9 min.", "BoltzTraP2, band interpolation and Boltzmann transport, 4 runs (8 atoms, 6 bands): from 7 s (132 irreducible k-points) to 15 s (735 irreducible k-points) on 4 vCPUs, summing to 39 s.", "Together these used 36 vCPU-minutes."]}}